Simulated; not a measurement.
{"formula": "Cs2MgGe3Se8", "space_group": "P2_12_12_1", "property": "relaxed structure and ground state", "method": {"name": "optB88-vdW", "program": "VASP 6.6.1", "in_general": "The crystal is relaxed with density functional theory in VASP, a plane-wave PAW code, using optB88-vdW, a nonlocal van der Waals functional, with spin. DFT starts from a learned potential's guess (PET-MAD or PET-OMat) where that lies near the starting structure, and from the starting structure too where the guess goes far. A few collinear magnetic orders are tried wherever a moment survives, and the relaxation keeps the starting symmetry unless such an order lowers it. All this is at 0 K, for perfectly ordered crystals, without zero-point energy, spin–orbit coupling or a Hubbard U. VASP gives the energies, forces and stresses, and our own optimiser moves the atoms and the cell, with the stress corrected for the finite cutoff."}, "values": {"volume_Å3_per_atom": 31.24, "density_g_per_cm3": 4.33, "formation_energy_eV_per_atom": -0.749, "band_gap_eV": 1.25, "least_direct_gap_eV": 1.25, "magnetic_order": "none"}, "structure": {"cell": {"a": 7.708, "b": 12.603, "c": 18.009}, "sites": [["Cs", "4a", 0.2278, 0.1862, 0.347], ["Cs", "4a", 0.2429, 0.1204, 0.9477], ["Mg", "4a", 0.014, 0.0015, 0.6526], ["Ge", "4a", 0.0108, 0.5259, 0.3463], ["Ge", "4a", 0.2365, 0.5527, 0.6769], ["Ge", "4a", 0.2419, 0.5642, 0.017], ["Se", "4a", -0.007, 0.3973, 0.4494], ["Se", "4a", 0.0117, 0.9099, 0.2638], ["Se", "4a", 0.0107, 0.1256, 0.7673], ["Se", "4a", 0.0179, 0.1247, 0.5365], ["Se", "4a", 0.22, 0.3654, 0.6417], ["Se", "4a", 0.2366, 0.1359, 0.1503], ["Se", "4a", 0.2353, 0.3767, 0.0509], ["Se", "4a", 0.2394, 0.3681, 0.8422]], "relaxed_in": "optB88-vdW", "starting_structure": "a measured one from the Crystallography Open Database", "before_relaxation": {"space_group": "P2_12_12_1", "cell": {"a": 7.663, "b": 12.724, "c": 17.772}, "sites": [["Cs", "4a", 0.2306, 0.1874, 0.3483], ["Cs", "4a", 0.2442, 0.1261, 0.9462], ["Mg", "4a", 0.0193, 0.001, 0.6524], ["Ge", "4a", 0.0168, 0.5255, 0.3467], ["Ge", "4a", 0.235, 0.5501, 0.6776], ["Ge", "4a", 0.2399, 0.56, 0.017], ["Se", "4a", 0, 0.4027, 0.4497], ["Se", "4a", 0.0038, 0.9127, 0.2622], ["Se", "4a", 0.0089, 0.1212, 0.7677], ["Se", "4a", 0.0154, 0.1207, 0.5353], ["Se", "4a", 0.221, 0.3694, 0.6402], ["Se", "4a", 0.2285, 0.1313, 0.1501], ["Se", "4a", 0.2341, 0.3796, 0.053], ["Se", "4a", 0.2365, 0.3719, 0.8435]]}}, "measured": ["Measured at an unlisted temperature: a = 7.663 Å, b = 12.724 Å and c = 17.772 Å (Morris et al., Chemistry of Materials, 2013; COD 4001805). The relaxed volume is 1.0% larger. In the measured cell, the relaxed fractional coordinates put every atom within 0.09 Å of its measured place."], "notes_on_the_results": {"notes": ["Relaxed Cs₂MgGe₃Se₈: space group P2_12_12_1, 56 atoms in the primitive cell, 31.24 Å³ per atom, 4.33 g/cm³", "Neighbours: Cs1 has 10 Se at 3.60 to 4.33 Å and 1 Cs at 4.27 Å [1 more Se at 4.64 Å]. Cs2 has 9 Se at 3.65 to 3.94 Å. Mg has 4 Se (1 at 2.58, 2 at 2.59 and 1 at 2.61 Å) [MgSe₄ tetrahedron, angles 97 to 115°]. Ge1, Ge2 and Ge3 have 4 Se at 2.34 to 2.47 Å [GeSe₄ tetrahedron, angles 97 to 117°]. Se1 has 2 Ge at 2.43 and 2.47 Å (102° apart) and 3 Cs (1 at 3.71, 1 at 3.83 and 1 at 4.33 Å). Se2 and Se7 have 2 Ge at 2.42 to 2.47 Å (83 to 100° apart) and 3 Cs at 3.73 to 4.14 Å. Se3 and Se6 have 1 Ge at 2.34 to 2.36 Å, 1 Mg at 2.59 Å and 2 Cs at 3.60 to 3.82 Å. Se4 has 1 Ge at 2.35 Å, 1 Mg at 2.61 Å and 3 Cs (1 at 3.85, 1 at 3.88 and 1 at 3.94 Å). Se5 has 2 Ge at 2.43 and 2.45 Å (83° apart) and 2 Cs at 3.85 and 3.97 Å. Se8 has 1 Ge at 2.35 Å, 1 Mg at 2.58 Å and 1 Cs at 3.65 Å. The shortest Ge–Ge distance is 3.24 Å and Mg–Ge 3.68 Å.", "Formation energy: −0.749 eV per atom, from bcc Cs (space group Im-3m), hcp Mg (space group P6_3/mmc), Ge (space group Fd-3m) and trigonal Se (space group P3_121).", "Magnetism: no moments survive from a start with parallel spins.", "Band gap (optB88-vdW): 1.25 eV, direct, at Γ."]}, "run_times": {"this_calculation": ["The learned potential PET-MAD, first guess at the structure, which DFT may not use (56 atoms): 18 s on 4 vCPUs (AMD EPYC).", "VASP, optB88-vdW single point, 2 runs (56 atoms): 12 min (4 k-points, spin-polarised, light settings) and 14 min (12 k-points) on 32 vCPUs.", "The learned potential PET-OMat, finite-difference Hessian to precondition DFT's relaxation (56 atoms): 18 s on 4 vCPUs (Intel Xeon).", "VASP, optB88-vdW relaxation (56 atoms, 4 k-points, 6 steps): 32 min on 32 vCPUs (AMD EPYC).", "VASP, optB88-vdW single point with band energies (56 atoms, 8 k-points, bands at 39 k-points): 71 min on 32 vCPUs (AMD EPYC).", "Together these used 68 vCPU-hours."]}}